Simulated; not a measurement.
{"material": "amorphous SiO₂/largely crystalline HfO₂ with an oxide layer of 50% La and 50% Li", "family": "dipole layers between amorphous silica and largely crystalline hafnia", "design": {"dopant": "La", "codopant": "Li", "share": 50}, "added_cations_1e14_per_cm2": {"La": 3.63, "Li": 3.63}, "method": "Learned potentials made this structure. NEP89 quenched the two films, and PET-MAD relaxed them, and then, with every mass set to 25 u, melted the middle of the stack at 5000 K, held it at 3200 K for 4.5 ps, cooled it to 1400 K in 9 ps and then to 100 K, and relaxed it. r²SCAN at 500 eV (PAW, Γ point, dipole correction) then relaxed it for up to 12 steps, towards 0.12 eV/Å. Atoms tagged 0 stayed where the potentials put them, and those tagged 2 moved as one body. The undoped stacks' and crystalline oxides' values were calculated beforehand in the DFT code, with the same PAW files. A threshold shift is the vacuum step of a blank, which is the same stack with a layer of HfO₂, less this stack's.", "check_against_measurements": "This method missed its check: for six elements, differences between mean shifts were 0.32 V off, where 0.25 was allowed and predicting no change gives 0.44. That supports a large change's direction, and not its size. The other quantities are unchecked. No measured shift was compared for Li.", "limits": "There is no silicon channel, gate metal or fixed charge, and the layer was put at the interface by hand. The potentials have no explicit long-range electrostatics. PET-MAD's energies favour large dipoles more than r²SCAN's do, so it probably exaggerates differences between layers. The slab's free faces can set its gap. The melt's height is fixed by an assumed volume for each oxide, which the added thickness mostly repeats.", "note": "This is one small glass. Its step scatters from glass to glass by 0.6 to 1.2 V, depending on the layer, so only the mean of many is a prediction. A state's shares are as the DFT code divides it among the atoms, and another division would give other shares.", "zero_of_the_shifts": "The blank only adds HfO₂ to HfO₂, which should shift nothing, yet its vacuum step lies 0.26 ± 0.05 V from that of the stack with no layer, for an unknown cause. So the zero of these shifts is unsure by about that much, and those from the blank were mostly more negative than the measured ones.", "threshold_shift_of_all_cells_V": {"mean": -0.989, "standard_error": 0.079, "cells": 128, "mean_from_the_stack_with_no_layer": -0.724}, "r2SCAN": {"vacuum_step_hafnia_less_silica_eV": -1.716, "slab_gap_eV": 3.647, "highest_filled_state_shares": {"O": 0.92, "Si": 0.01, "Hf": 0.01, "La": 0.05, "Li": 0.01}, "lowest_empty_state_shares": {"O": 0.39, "Si": 0.0, "Hf": 0.61, "La": 0.0, "Li": 0.0}, "threshold_shift_V": 0.718, "largest_force_left_eV_per_angstrom": 0.658, "dopants": {"La": {"effective_coordination_number": 5.21, "oxygen_bond_angstrom": 2.413, "share_of_its_oxygens_on_Si": 0.56, "share_of_its_oxygens_on_Hf": 0.56}, "Li": {"effective_coordination_number": 3.2, "oxygen_bond_angstrom": 1.942, "share_of_its_oxygens_on_Si": 0.5, "share_of_its_oxygens_on_Hf": 0.58}}, "Si_O_Si_bridges": 41, "oxygens_on_one_Si": 14, "O_O_bonds": 0}, "structure_from_the_learned_potentials": {"cell_angstrom": [10.5, 10.5, 29.0], "elements": "O O Si Si Si Si O Si O O O Si O O O O O O O O Si Si Si Si O O O O O O O Si O O O O O O Si O Si O O O Si Si Si Si O O Si Si Si O O O Si O O O O O O Si Si Si O O O O O O Hf O O O Hf O Hf O O Hf Hf O Hf O O O O Hf O Hf Hf O O O O O O O O O O O O O O O O Hf O O Hf Hf O Hf O O O O Hf Hf Hf O Hf Hf Hf Hf O O O O O O Hf O O O O Hf Hf O O Hf O La Li Li O O La O La Li Li O O O La O", "tags": "0100001111100111010100100100001000100110110110111110111110110001001100001121112222212221222111221122212121111112122221121212122112112221121121211111111111111111", "positions_angstrom": [[1.488, 1.186, 7.221], [3.647, 1.296, 10.428], [5.208, 3.607, 6.565], [2.001, 6.512, 8.786], [0.108, 1.765, 7.915], [2.524, 10.424, 6.995], [10.384, 5.941, 11.646], [6.463, 0.753, 13.37], [1.787, 3.064, 11.352], [2.785, 1.278, 13.076], [6.69, 1.84, 12.202], [10.142, 4.735, 8.215], [2.964, 9.984, 8.514], [9.558, 9.711, 10.624], [4.78, 9.461, 10.233], [5.504, 10.063, 12.775], [0.076, 7.246, 5.421], [5.54, 5.37, 12.918], [6.92, 10.474, 6.433], [7.044, 8.707, 11.079], [5.449, 0.636, 6.767], [6.545, 5.991, 6.706], [4.36, 4.88, 11.941], [3.738, 6.014, 6.43], [5.057, 3.62, 8.181], [6.625, 3.67, 10.168], [7.717, 6.801, 5.951], [5.443, 2.107, 6.088], [2.614, 6.814, 5.597], [1.752, 9.341, 6.063], [2.298, 7.228, 10.208], [5.653, 4.68, 9.244], [9.348, 0.839, 7.406], [1.266, 7.563, 7.79], [7.685, 5.931, 11.587], [9.539, 5.99, 7.395], [3.376, 6.123, 8.015], [4.457, 7.804, 11.977], [9.071, 5.853, 10.742], [9.103, 8.836, 6.536], [5.507, 8.986, 11.566], [0.25, 1.458, 9.485], [10.342, 3.314, 7.435], [8.305, 1.516, 10.271], [7.563, 2.718, 11.121], [9.23, 7.217, 6.35], [3.054, 2.181, 11.7], [6.085, 3.638, 18.306], [4.64, 5.259, 10.361], [9.171, 4.721, 9.536], [9.753, 0.87, 10.64], [4.172, 0.146, 9.392], [2.91, 7.311, 11.77], [8.701, 3.498, 11.926], [7.778, 4.967, 14.174], [1.756, 8.143, 12.527], [7.052, 5.927, 13.081], [7.96, 9.428, 8.63], [10.413, 1.106, 12.065], [9.041, 7.344, 9.951], [6.523, 4.466, 6.139], [3.907, 4.44, 6.002], [3.986, 0.092, 6.248], [8.312, 8.793, 10.064], [1.427, 7.761, 6.173], [8.323, 10.082, 7.204], [4.19, 3.293, 12.188], [3.003, 5.749, 12.297], [5.176, 6.732, 6.24], [1.083, 5.178, 8.826], [6.45, 5.825, 8.357], [5.37, 0.556, 8.387], [7.602, 1.517, 19.44], [10.462, 1.741, 14.649], [7.514, 4.249, 21.756], [9.199, 9.589, 16.134], [9.074, 5.445, 15.572], [9.267, 5.482, 19.898], [7.515, 8.03, 23.135], [0.52, 6.784, 21.554], [4.015, 4.255, 21.766], [5.765, 5.366, 22.04], [4.013, 8.033, 23.141], [0.129, 5.567, 14.491], [5.765, 0.122, 22.048], [0.515, 4.254, 21.766], [9.264, 1.484, 23.528], [5.651, 5.693, 20.031], [2.264, 1.489, 23.535], [4.014, 2.785, 23.159], [5.765, 1.486, 23.526], [0.393, 6.703, 19.321], [7.481, 6.456, 19.422], [5.673, 0.383, 19.869], [2.265, 9.181, 23.572], [2.265, 3.934, 23.579], [7.099, 7.446, 13.692], [0.899, 8.488, 18.368], [9.261, 3.93, 23.577], [0.518, 9.508, 21.756], [4.007, 1.536, 21.572], [3.743, 8.749, 18.594], [2.263, 6.739, 23.519], [5.991, 2.95, 19.819], [7.513, 1.532, 21.57], [9.358, 0.241, 19.935], [2.334, 10.306, 15.902], [4.08, 0.714, 17.785], [5.878, 1.521, 14.674], [5.601, 9.674, 18.087], [0.639, 5.426, 17.835], [4.003, 6.784, 21.555], [9.495, 9.54, 18.124], [0.517, 8.031, 23.14], [5.767, 9.177, 23.567], [2.265, 0.127, 22.053], [7.515, 9.504, 21.749], [2.329, 0.492, 19.832], [8.018, 7.044, 16.304], [4.013, 9.508, 21.756], [2.262, 9.985, 17.84], [0.515, 2.784, 23.16], [4.033, 1.891, 19.452], [9.266, 6.734, 23.508], [0.51, 1.765, 19.51], [9.265, 5.365, 22.04], [2.264, 5.371, 22.044], [4.126, 6.896, 19.367], [6.109, 7.825, 18.754], [5.768, 3.931, 23.578], [5.935, 9.134, 16.204], [7.583, 10.407, 18.131], [5.763, 6.737, 23.506], [0.516, 1.536, 21.573], [7.515, 2.782, 23.156], [2.303, 5.956, 19.842], [0.449, 0.58, 17.892], [9.264, 9.175, 23.565], [3.89, 6.021, 17.626], [7.551, 8.692, 15.19], [9.266, 0.121, 22.049], [9.01, 7.821, 19.046], [7.513, 6.778, 21.552], [2.52, 4.527, 17.654], [6.898, 5.021, 17.999], [3.678, 1.762, 15.324], [0.412, 7.84, 10.94], [6.051, 6.504, 16.86], [4.479, 3.461, 17.997], [2.531, 3.597, 16.001], [8.524, 1.72, 15.722], [2.154, 2.969, 19.068], [0.913, 10.439, 13.78], [9.504, 4.224, 18.266], [0.762, 6.6, 13.168], [9.152, 3.759, 16.495], [9.278, 2.689, 19.256], [7.776, 10.463, 13.994], [0.221, 3.572, 12.882], [6.924, 2.405, 17.638]]}, "structure_after_r2SCAN": {"cell_angstrom": [10.5, 10.5, 29.0], "elements": "O O Si Si Si Si O Si O O O Si O O O O O O O O Si Si Si Si O O O O O O O Si O O O O O O Si O Si O O O Si Si Si Si O O Si Si Si O O O Si O O O O O O Si Si Si O O O O O O Hf O O O Hf O Hf O O Hf Hf O Hf O O O O Hf O Hf Hf O O O O O O O O O O O O O O O O Hf O O Hf Hf O Hf O O O O Hf Hf Hf O Hf Hf Hf Hf O O O O O O Hf O O O O Hf Hf O O Hf O La Li Li O O La O La Li Li O O O La O", "tags": "0100001111100111010100100100001000100110110110111110111110110001001100001121112222212221222111221122212121111112122221121212122112112221121121211111111111111111", "positions_angstrom": [[1.488, 1.186, 7.221], [3.66, 1.355, 10.339], [5.208, 3.607, 6.565], [2.001, 6.512, 8.786], [0.108, 1.765, 7.915], [2.524, 10.424, 6.995], [10.449, 6.037, 11.523], [6.372, 0.663, 13.114], [1.827, 3.218, 11.102], [2.62, 1.386, 12.871], [6.436, 1.466, 11.704], [10.142, 4.735, 8.215], [2.964, 9.984, 8.514], [9.481, 9.761, 10.673], [4.715, 9.449, 10.254], [5.392, 9.889, 12.824], [0.076, 7.246, 5.421], [5.601, 5.312, 12.943], [6.92, 10.474, 6.433], [7.004, 8.677, 11.069], [5.449, 0.636, 6.767], [6.545, 5.991, 6.706], [4.377, 4.895, 11.947], [3.738, 6.014, 6.43], [5.057, 3.62, 8.181], [6.64, 3.706, 10.178], [7.717, 6.801, 5.951], [5.443, 2.107, 6.088], [2.614, 6.814, 5.597], [1.752, 9.341, 6.063], [2.315, 7.222, 10.196], [5.653, 4.68, 9.244], [9.348, 0.839, 7.406], [1.266, 7.563, 7.79], [7.804, 5.833, 11.635], [9.539, 5.99, 7.395], [3.376, 6.123, 8.015], [4.493, 7.672, 11.915], [9.107, 5.936, 10.68], [9.103, 8.836, 6.536], [5.458, 8.912, 11.541], [0.328, 1.371, 9.449], [10.342, 3.314, 7.435], [8.418, 1.712, 10.142], [7.449, 2.632, 11.104], [9.23, 7.217, 6.35], [3.008, 2.259, 11.538], [6.063, 3.964, 17.71], [4.652, 5.265, 10.371], [9.192, 4.714, 9.571], [9.759, 0.91, 10.58], [4.172, 0.146, 9.392], [2.915, 7.289, 11.75], [8.325, 3.205, 12.349], [7.801, 4.982, 14.327], [1.79, 8.175, 12.474], [7.138, 5.837, 13.109], [7.96, 9.428, 8.63], [10.4, 1.251, 11.972], [8.986, 7.382, 9.897], [6.523, 4.466, 6.139], [3.907, 4.44, 6.002], [3.986, 0.092, 6.248], [8.272, 8.826, 10.069], [1.427, 7.761, 6.173], [8.323, 10.082, 7.204], [4.161, 3.307, 12.192], [3.012, 5.741, 12.323], [5.176, 6.732, 6.24], [1.083, 5.178, 8.826], [6.45, 5.825, 8.357], [5.37, 0.556, 8.387], [7.645, 1.836, 18.812], [10.366, 2.059, 14.421], [7.571, 4.583, 21.129], [9.508, 9.52, 15.558], [9.27, 5.72, 15.598], [9.283, 5.837, 19.244], [7.572, 8.364, 22.508], [0.576, 7.118, 20.926], [4.072, 4.589, 21.138], [5.822, 5.7, 21.412], [4.07, 8.367, 22.513], [0.069, 5.674, 14.257], [5.822, 0.456, 21.42], [0.572, 4.588, 21.138], [9.321, 1.818, 22.9], [5.764, 5.995, 19.365], [2.321, 1.823, 22.908], [4.071, 3.119, 22.532], [5.822, 1.82, 22.898], [0.425, 7.081, 18.78], [7.558, 6.876, 18.571], [5.754, 0.736, 19.269], [2.322, 9.515, 22.944], [2.322, 4.268, 22.951], [7.239, 7.363, 13.704], [0.968, 8.762, 17.776], [9.318, 4.264, 22.95], [0.574, 9.842, 21.128], [4.064, 1.87, 20.945], [3.795, 9.032, 18.033], [2.32, 7.073, 22.891], [6.0, 3.278, 19.215], [7.57, 1.866, 20.943], [9.385, 0.574, 19.324], [2.387, 10.585, 15.446], [4.126, 1.022, 17.234], [5.87, 1.668, 14.277], [5.637, 9.991, 17.561], [0.594, 5.843, 17.195], [4.06, 7.118, 20.927], [9.56, 9.828, 17.566], [0.574, 8.365, 22.512], [5.824, 9.511, 22.94], [2.322, 0.461, 21.425], [7.572, 9.838, 21.121], [2.378, 0.824, 19.252], [8.146, 7.35, 16.482], [4.07, 9.842, 21.128], [2.316, 10.253, 17.361], [0.571, 3.118, 22.532], [4.057, 2.237, 18.853], [9.323, 7.068, 22.88], [0.521, 2.068, 18.895], [9.322, 5.699, 21.412], [2.321, 5.705, 21.416], [4.227, 7.198, 18.79], [6.131, 8.303, 18.497], [5.825, 4.265, 22.95], [5.961, 9.191, 15.782], [7.659, 10.707, 17.441], [5.82, 7.071, 22.878], [0.573, 1.87, 20.945], [7.572, 3.116, 22.528], [2.352, 6.241, 19.213], [0.496, 0.833, 17.338], [9.32, 9.509, 22.938], [3.925, 6.346, 17.015], [7.67, 8.833, 14.954], [9.323, 0.455, 21.421], [9.159, 8.301, 18.832], [7.57, 7.112, 20.924], [2.509, 4.897, 17.081], [6.793, 5.331, 17.254], [3.662, 2.078, 14.882], [0.489, 7.96, 10.907], [5.61, 6.442, 16.037], [4.458, 3.766, 17.384], [2.5, 3.981, 15.429], [8.2, 2.523, 14.884], [2.145, 3.298, 18.448], [0.666, 10.564, 13.802], [9.689, 4.516, 18.001], [0.787, 6.702, 13.058], [9.292, 3.978, 16.308], [9.304, 3.018, 18.86], [7.757, 10.514, 13.712], [0.265, 3.671, 12.664], [6.909, 2.719, 17.046]]}, "run_times": ["melt and quench of 2 cells with the learned potential PET-MAD, 64 runs (160 atoms): 3,018 to 5,734 s each on 4 vCPUs (AMD EPYC, Intel Xeon).", "r²SCAN relaxation, 128 runs (160 atoms): 147 to 932 s each on 16 vCPUs (AMD EPYC, Intel Xeon).", "HSE06 single point, 4 runs (160 atoms): 391 to 880 s each on 16 vCPUs (AMD EPYC, Intel Xeon)."]}